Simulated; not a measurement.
{"formula": "CH3NH3SnCl3", "space_group": "Pm", "property": "effective masses", "method": {"name": "r²SCAN+rVV10 without spin–orbit coupling or phonons, as the bare bands' conductivity masses, averaged over each edge's carriers at 300 K", "program": "The DFT code and BoltzTraP2 26.3.1", "known_error": "In our tests against HSE06 with spin–orbit coupling, r²SCAN's mean masses were 8% off for the electrons of 12 semiconductors and 13% off for the holes of nine, which were mostly too light."}, "notes": ["A carrier's mass is the harmonic mean over directions.", "The distance to the next band is the least at one k-point, among the states within 0.1 eV of the edge.", "Spin–orbit coupling on its heavy atoms can change the masses markedly.", "Coordinates of k are in the reciprocal axes of the conventional cell.", "The remaining notes are on the crystal's structure and ground state.", "The gap in r²SCAN+rVV10 is typically 20 to 30% too narrow, by our tests.", "With spin–orbit coupling a gap in r²SCAN+rVV10 is usually too narrow, so it needn't be nearer the real one than the gap without."], "caution": "The crystal's structure or ground state is in some doubt; see the notes after the results.", "structure": {"cell": {"a": 5.713, "b": 5.508, "c": 5.721, "beta": 98.62}, "sites": [["N", "1a", 0, 0, 0], ["H", "1a", -0.0405, 0, 0.8197], ["H", "1a", 0.8418, 0, 0.3081], ["H", "2c", 0.1023, 0.1515, 0.0473], ["H", "2c", 0.6823, 0.1624, 1.0657], ["Sn", "1b", 0.364, 0.5, 0.6018], ["C", "1a", 0.785, 0, 0.1182], ["Cl", "1a", 0.3388, 0, 0.5656], ["Cl", "1b", 0.3052, 0.5, 0.144], ["Cl", "1b", 0.9148, 0.5, 0.5916]], "relaxed_in": "r²SCAN+rVV10", "starting_structure": "a calculated one from the Materials Project"}, "values": {"electron_mass_mₑ": 0.96, "electron_masses_by_direction_mₑ": {"along b": 0.71, "at 11° from a": 1.1, "at 11° from the normal to the ab plane": 1.3}, "electron_density_of_states_mass_mₑ": 0.98, "effective_density_of_conduction_states_at_300_K_per_cm3": 2.4e+19, "conduction_bottom_at": "zone-boundary point k = (0.5, 0.5, −0.5)", "distance_to_the_next_conduction_band_eV": 0.13, "hole_mass_mₑ": 0.53, "hole_masses_by_direction_mₑ": {"along b": 0.38, "at 2° from the normal to the bc plane": 0.43, "at 2° from c": 1.3}, "hole_density_of_states_mass_mₑ": 0.58, "effective_density_of_valence_states_at_300_K_per_cm3": 1.1e+19, "valence_top_at": "zone-boundary point k = (0.5, 0.5, −0.5)", "distance_to_the_next_valence_band_eV": 2.08}, "ground_state": {"method": "r²SCAN+rVV10", "program": "dft", "energy_above_hull_meV_per_atom": 44, "magnetic_order": "none"}, "notes_on_the_results": {"notes": ["The remaining notes are on the crystal's structure and ground state.", "The crystal's relaxation moved far from the starting structure."]}, "run_times": {"this_property": ["r²SCAN+rVV10 single point with band energies, 5 runs (12 atoms, 48 k-points): from 9 s (bands at 87 k-points) to 14 s (bands at 320 k-points) on 16 vCPUs (Intel Xeon), summing to 59 s.", "BoltzTraP2, band interpolation and Boltzmann transport (12 atoms, 3 bands, 581 irreducible k-points): 5 s on 4 vCPUs (Intel Xeon).", "Together these used 16 vCPU-minutes."]}}